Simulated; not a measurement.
{"formula": "Sc5Co2", "space_group": "C2/c", "property": "optical response and colour of a metal", "method": {"name": "r²SCAN", "program": "dft", "known_error": "In our tests on 21 metals, its reflectance near 633 nm missed the measured one by 4 percentage points in the median, but by 19 to 28 in copper, TiN and AuAl₂, and in an earlier test by 38 in VN."}, "notes": ["The spectrum is that of independent particles, without local fields or spin–orbit coupling. The free electrons' damping isn't calculated, but taken as 0.1 eV. The transitions between bands are smeared by 0.1 eV, and their lifetimes, which would smooth peaks and dips, are left out.", "A reflectance is a flat surface's at normal incidence, and the colour is that of its mirror reflection in daylight. They and ε are means over polarisations. The film is free-standing and has that mean ε, and the sunlight is AM1.5G. The sphere is far smaller than the wavelength, and a value for a range is a mean over photon energy.", "The lowest plasmon is taken as the first energy at which ε₁ rises through zero with an ε₂ under 2, or under 5 if that zero is sharp. The strongest peak of energy loss can lie far higher. Over 8 eV ε₁ often grazes zero, so the plasmon can be many eV wide, and another zero could have counted. Its energy hasn't been tested against measurement.", "The remaining notes are on the crystal's structure and ground state.", "r²SCAN puts the magnetic metals Cr, Fe and Co too low in energy beside many of their compounds, so one that has been made can seem unstable, most of all where that element is among its competing phases."], "values": {"unscreened_plasma_energy_of_free_electrons_eV": 1.6, "least_unscreened_plasma_energy_over_polarisations_eV": 1.51, "polarisation_of_plasmon_and_onset": "in the direction in which the crystal conducts best", "lowest_plasmon_eV": 13.04, "interband_onset_eV": null, "reflectance_percent": {"450 nm": 54, "550 nm": 54, "633 nm": 55, "650 nm": 55}, "permittivity_at_633_nm": {"ε1": 0.8, "ε2": 23}, "interband_ε2": {"0.5 eV": 74, "0.75 eV": 40, "1 eV": 23, "1.25 eV": 23, "1.5 eV": 25, "2 eV": 22, "3 eV": 14, "5 eV": 5.7}, "colour_CIELAB": {"L*": 79, "a*": 0, "b*": 0, "C*": 0}, "sunlight_absorbed_by_an_opaque_piece_percent": 44, "daylight_through_a_10_nm_film_percent": 21, "width_of_hyperbolic_range_eV": 0.0, "absorption_of_a_small_sphere_in_water_um2_per_um3": {"400 to 700 nm": 15, "700 to 1350 nm": 5.2}, "mean_interband_ε2_from_800_to_2500_nm": 33}, "structure": {"cell": {"a": 14.677, "b": 5.906, "c": 6.383, "beta": 96.29}, "sites": [["Sc", "4e", 0, 0.0719, 0.25], ["Sc", "8f", 0.0933, 0.3824, 0.913], ["Sc", "8f", 0.2182, 0.0659, 0.3166], ["Co", "8f", 0.1112, 0.2187, 0.5699]], "relaxed_in": "r²SCAN", "starting_structure": "a calculated one from the Alexandria database"}, "ground_state": {"method": "r²SCAN", "program": "dft", "energy_above_hull_meV_per_atom": 38, "magnetic_order": "none"}, "notes_on_the_results": {"notes": ["The free electrons' plasma energy is 1.60 eV (1.8 at 19° from c, 1.5 at 13° from a and 1.5 along b). The plasmon is given for light polarised in the direction in which the crystal conducts best. That polarisation's ε₁ first rises through zero at 0.98 eV, but with an ε₂ of 25 that is too damped to count as a plasmon. The lowest zero that is sharp, or has little loss, is the plasmon at 13.04 eV.", "For light polarised in the direction in which the crystal conducts best, the ε₂ of the transitions between bands is already over 1 at 0.3 eV, the lowest energy that is looked at, so no onset is given. A clear window, in which it stays under 1 just above the plasmon, is looked for only where the plasmon lies under 5 eV.", "At 633 nm, by axis, ε is −0.65 + 26i at 21° from c, 1.5 + 18i along b and 1.6 + 24i at 15° from a. Depending on the polarisation, the reflectance runs from 51 to 59%, a contrast of 8 points.", "The absorption of a small sphere of it in water has no strong, clear peak between 0.5 and 5 eV, but rises to 92 μm² per μm³ by 5 eV. The sphere's plasmon needs ε₁ near −3.5 and a small ε₂.", "From 1.84 eV to 2.42 eV, ε₁ is negative for one polarisation and positive for another, and that is the widest of several such stretches. But to count as hyperbolic it has to be larger in size than ε₂ in both, and no such range is 0.05 eV wide. Within that stretch it comes nearest at 2.28 eV, where ε is −3.2 + 24i at 13° from c and 1.8 + 17i along b."]}, "run_times": {"this_property": ["r²SCAN single point with independent-particle optics (14 atoms, 240 k-points, 120-point k-mesh for the optics, 240 bands, k·p interpolation between the k-points): 79 s on 16 vCPUs (AMD EPYC)."]}}